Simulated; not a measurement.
{"formula": "RbCuCrTe2S", "space_group": "P2_1/m", "property": "plasma frequency and Fermi velocity", "method": {"name": "r²SCAN+rVV10", "program": "The DFT code and BoltzTraP2 26.3.1", "known_error": "In our tests on 28 metals, its plasma frequencies missed the measured ones by 13% in the median and were mostly too high, most of all in the magnets Fe and FeSn, at 1.7 and 2.6 times the measured."}, "notes": ["BoltzTraP2 interpolated the bands from 1376 irreducible k-points. The sums over the Fermi surface are at 300 K, without spin–orbit coupling. The plasma frequency is Drude's, unscreened. All electrons are taken to have one mean free path λ, which isn't calculated. Correlations that make electrons heavier are left out.", "These are the figures of the magnetic order that is given, and can change much with that order.", "The remaining notes are on the crystal's structure and ground state.", "Without a U, r²SCAN+rVV10 can turn an insulating sulfide or selenide with moments into a metal, as r²SCAN did GaV₄S₈ in our tests, though most such metals had no gap in HSE06 either.", "r²SCAN+rVV10 can give a metal moments that are too large, or that the real one lacks, and can choose the wrong order."], "caution": "The crystal's structure or ground state is in some doubt; see the notes after the results.", "values": {"plasma_frequency_eV": 2.37, "rms_fermi_velocity_1e5_m_per_s": 4.08, "resistivity_times_mean_free_path_1e-16_ohm_m2": 38.4, "lowest_plasma_frequency_eV": 0.32, "highest_plasma_frequency_eV": 3.51, "resistivity_times_mean_free_path_along_best_axis_1e-16_ohm_m2": 19.5, "resistivity_times_mean_free_path_along_worst_axis_1e-16_ohm_m2": null, "spin_polarisation_of_current_percent": 8}, "structure": {"cell": {"a": 8.851, "b": 3.745, "c": 10.206, "beta": 114.43}, "sites": [["Rb", "2e", 0.2317, 0.25, 0.2432], ["Cu", "2e", 0.4339, 0.25, 0.9042], ["Cr", "2e", 0.8492, 0.25, 0.3666], ["Te", "2e", 0.3822, 0.25, 0.6393], ["Te", "2e", 0.7522, 0.25, 0.0666], ["S", "2e", 0.9734, 0.25, 0.6224]], "relaxed_in": "r²SCAN+rVV10", "starting_structure": "a calculated one from the Open Quantum Materials Database"}, "ground_state": {"method": "r²SCAN+rVV10", "program": "dft", "energy_above_hull_meV_per_atom": 40, "magnetic_order": "ferromagnetic", "kind_of_order_is_decided_in_this_method": false}, "notes_on_the_results": {"notes": ["The plasma frequency is 3.51 eV along b, 2.09 along [101] and 0.32 at 9° from [10−1], with a root mean square of 2.37.", "The resistivity times λ is 19.5 × 10⁻¹⁶ Ω m² along b, 38.6 along [101] and 1300 at 9° from [10−1], with a harmonic mean of 38.4. A product of over 999 isn't given as a value, since it is only rough, and the k-mesh's noise can make it far too low.", "The mean plasma frequency is 1.74 eV for the majority spin and 1.61 eV for the minority spin, which add in squares. In these sums the two spins have 0.23 and 0.10 states per eV and atom, with root-mean-square velocities of 3.62 and 4.94 × 10⁵ m/s. With one relaxation time, the current's spin polarisation is 8%, in favour of the majority spin.", "The remaining notes are on the crystal's structure and ground state.", "The magnetic order is undecided, since the lowest states are too close to rank with confidence."]}, "run_times": {"this_property": ["r²SCAN+rVV10 single point with band energies, 9 runs (12 atoms, 336 k-points, spin-polarised): from 50 s (bands at 78 k-points) to 1.9 min (bands at 511 k-points) on 16 vCPUs (Intel Xeon), summing to 13 min.", "BoltzTraP2, band interpolation and Boltzmann transport, 4 runs (12 atoms, 12 bands): from 5 s (184 irreducible k-points) to 15 s (1,376 irreducible k-points) on 4 vCPUs (AMD EPYC), summing to 31 s.", "Together these used 3.4 vCPU-hours."]}}